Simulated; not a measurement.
{"formula": "Sr4PdZn", "space_group": "C2/c", "property": "orbital make-up of the electronic states", "method": {"name": "r²SCAN, with Löwdin's projections of the states", "program": "our DFT code", "known_error": "In our tests on 61 crystals, our DFT code and VASP agreed within 0.05 eV on a centre and 1 point on a share nine times in ten, but another choice of orbitals often changes a share by 10 to 60% of itself, and typically moves a centre by 0.1 eV, or by 0.3 for an early metal's d and 0.7 for a metal's p."}, "notes": ["Our DFT code projects the states on free atoms' orbitals, made orthogonal by Löwdin's method, and our own script averages over energy, so counts and shares are approximate.", "A shell's centre is the mean energy of the middle 80% of its filled states, over all its element's atoms, and its marks are the means around their 10% and 90% points. Its count includes its share of the bonds, so a formally empty shell has one too.", "In our tests against measurement (in arXiv:1505.05245 and arXiv:2007.11150), r²SCAN put the d states of Zn and Cd 1.6 to 3.2 eV too high.", "Energies are from the Fermi level, and states are counted down to −12 eV, or −17 for Zn 3d. A shell may have gaps between its marks, so its centre is a mean and needn't be a level. Weight in a distant band can pull a mark far out, and the centre too.", "Densities of states are of both spins, and are converged to about 5%, except beside narrow peaks and in dips. Those at the Fermi level are averaged over about 0.1 eV, so beside a steep edge they take in its tail.", "The rest of the states lies in shells that aren't named, such as most elements' outer s, or in no orbital, as between the atoms. Most metals' empty p shells aren't projected on, so their neighbours' counts and shares take in part of that weight.", "The empty d shell of Sr is projected on for the shares, and not for the counts.", "The d shell of Sr is wide enough to take in part of the neighbours' states, so its weight at the Fermi level can be too high.", "The remaining notes are on the crystal's structure and ground state.", "r²SCAN can give a metal moments that are too large, or that the real one lacks, and can choose the wrong order."], "caution": "The crystal's structure or ground state is in some doubt; see the notes after the results.", "structure": {"cell": {"a": 10.223, "b": 14.755, "c": 7.37, "beta": 126.97}, "sites": [["Sr", "8f", 0.1414, 0.1813, 0.1077], ["Sr", "8f", 0.1888, 0.4406, 0.2418], ["Pd", "4e", 0, 0.6325, 0.25], ["Zn", "4e", 0, 0.0041, 0.25]], "relaxed_in": "r²SCAN", "starting_structure": "a calculated one from the Alexandria database"}, "values": {"filled_shells": {"Pd 4d": {"electrons_per_atom": 9.7, "centre_eV": -2.7, "lower_mark_eV": -2.8, "upper_mark_eV": -2.6}, "Zn 3d": {"electrons_per_atom": 10.0, "centre_eV": -7.29, "lower_mark_eV": -7.3, "upper_mark_eV": -7.2}}, "states_at_the_fermi_level_per_eV_per_atom": 0.72, "mean_states_per_eV_per_atom_in_ranges_from_the_fermi_level": {"−1.5 to 0 eV": 0.56, "−0.3 to 0 eV": 0.7, "0 to 0.3 eV": 0.81, "0 to 1.5 eV": 1.06}, "shares_at_the_fermi_level_percent": {"Sr 4d": 67, "Pd 4d": 2, "the rest": 31}, "states_at_the_fermi_level_per_eV_per_atom_of_its_element": {"Sr 4d": 0.73, "Pd 4d": 0.079, "Zn 3d": 0.005}}, "ground_state": {"method": "r²SCAN", "program": "our DFT code", "energy_above_hull_meV_per_atom": 67, "magnetic_order": "ferromagnetic", "kind_of_order_is_decided_in_this_method": false}, "notes_on_the_results": {"notes": ["Within 1.5 eV of the Fermi level the density of states, per eV and atom and averaged over about 0.1 eV, is highest (1.42) at +1.05 eV. Within 1.5 eV of the Fermi level it is lowest (0.40) at −0.90 eV.", "The remaining notes are on the crystal's structure and ground state.", "The magnetic order is undecided, since the runs disagree on how the lowest states rank."]}, "run_times": {"this_property": ["Our DFT code, r²SCAN single point with density of states, 2 runs (12 atoms, 6×6×6 k-mesh, 10×10×10 k-mesh for the density of states, spin-polarised): 3.9 min each on 16 vCPUs (AMD EPYC).", "Of these, the runs added for the analysis of the shells (methods run: r²SCAN) used 62 vCPU-minutes.", "Of these, the runs added for the analysis of the Fermi level (methods run: r²SCAN) used 62 vCPU-minutes.", "A calculation may also rest on runs that weren't added for it."]}}